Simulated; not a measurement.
{"formula": "TaNb2Pt3", "space_group": "Pmma", "property": "relaxed structure and formation energy", "method": {"name": "r²SCAN", "program": "dft", "known_error": "On alloys and other crystals with few anions or none in our tests, it missed measured formation enthalpies by 0.05 eV per atom and volumes by 1.5% on average. Its competing phases and elements may have used any of our builds. Put on one zero, their energies agreed within 0.13 meV per atom in nine of ten, but about one magnetic run in fifty ended in another state."}, "notes": ["A learned potential took the relaxation's first steps, and DFT finished it. No distortion of lower symmetry was looked for, except any that an order of spins or orbitals brings, so the crystal may be unstable against one.", "The values with spin–orbit coupling rest on a further run, with no atom moved. All the others leave it out.", "The hull is built from a list of measured and predicted phases of these elements, in the same method. Most of those were relaxed by a learned potential and then loosely by DFT, which in a few left the potential's cell as it was.", "In our tests the cohesive energies of 22 transition metals missed by 0.4 eV per atom on average, and a compound carries its elements' errors in proportion.", "The states at the Fermi level are averaged over about 0.1 eV.", "A label such as Pt1 counts that element's sites, in the structure's order.", "The formation energy is relative to bcc Ta, bcc Nb and fcc Pt.", "Our list of phases has no other structure of this formula, so none was compared."], "values": {"formation_energy_eV_per_atom": -0.717, "energy_above_hull_meV_per_atom": 0, "cohesive_energy_eV_per_atom": 7.03, "band_gap_eV": 0.0, "states_at_fermi_level_per_eV_per_atom": 0.44, "unenhanced_sommerfeld_coefficient_mJ_per_K2_per_mol_of_atoms": 1.05, "density_g_per_cm3": 16.3, "volume_Å3_per_atom": 16.16, "magnetic_order": "none", "formation_energy_with_spin_orbit_eV_per_atom": -0.713, "band_gap_with_spin_orbit_eV": 0.0, "states_at_fermi_level_with_spin_orbit_per_eV_per_atom": 0.44, "dimensions_of_bonding": 3, "is_polar": false, "nearest_neighbours_Å": {"Nb–Nb": 2.74, "Pt–Pt": 2.8, "Ta–Ta": 2.8}, "neighbours": {"Ta": "2 Ta at 2.80 Å, 8 Pt (4 at 2.81, 2 at 2.85 and 2 at 2.87 Å) and 2 Nb at 2.90 Å [anticuboctahedron]", "Nb": "3 Nb (1 at 2.74 and 2 at 2.80 Å), 8 Pt (2 at 2.84 and 6 at 2.86 Å) and 1 Ta at 2.90 Å [cuboctahedron]", "Pt1": "4 Pt (2 at 2.80 and 2 at 2.86 Å), 4 Nb at 2.84 Å and 4 Ta (2 at 2.85 and 2 at 2.87 Å) [anticuboctahedron]", "Pt2": "4 Pt (2 at 2.80, 1 at 2.82 and 1 at 2.86 Å), 2 Ta at 2.81 Å and 6 Nb at 2.86 Å [cuboctahedron]"}, "lowest_mixture_of_other_formulas": [{"formula": "NbPt", "space_group": "P4/mmm", "share_of_atoms": 0.5, "formation_energy_eV_per_atom": -0.71, "structure_is_by_analogy": true}, {"formula": "Ta2NbPt3", "space_group": "Pmma", "share_of_atoms": 0.5, "formation_energy_eV_per_atom": -0.699, "structure_is_from": "OQMD"}], "energy_above_that_mixture_meV_per_atom": -12}, "structure": {"cell": {"a": 13.905, "b": 2.797, "c": 4.987}, "sites": [["Ta", "2e", 0.25, 0, 0.0046], ["Nb", "4i", 0.0814, 0, 0.3455], ["Pt", "2f", 0.25, 0.5, 0.5027], ["Pt", "4j", 0.0847, 0.5, 0.8452]], "relaxed_in": "r²SCAN", "before_relaxation": {"source": "a calculated one from the Open Quantum Materials Database", "space_group": "Pmma", "cell": {"a": 13.964, "b": 2.816, "c": 5.001}, "sites": [["Ta", "2e", 0.25, 0, 0.0022], ["Nb", "4i", 0.0814, 0, 0.3436], ["Pt", "2f", 0.25, 0.5, 0.4991], ["Pt", "4j", 0.0849, 0.5, 0.8437]]}}, "notes_on_the_results": {"notes": ["The relaxed crystal is itself among the listed phases, one from OQMD.", "No lower state came from starting with parallel or opposed spins."]}, "run_times": {"relaxation_and_ground_state": ["The learned potential PET-MAD, first guess at the structure, which DFT may not use (12 atoms): 9 s on 4 vCPUs (AMD EPYC).", "r²SCAN single point, 8 runs (12 atoms): from 16 s (168 k-points, light settings) to 47 s (168 k-points, spin-polarised, light settings) on 4 vCPUs (AMD EPYC), summing to 3.7 min.", "r²SCAN single point, 4 runs (24 atoms, spin-polarised, light settings): from 19 s (80 k-points) to 26 s (84 k-points) on 16 vCPUs (AMD EPYC), summing to 87 s.", "r²SCAN relaxation, 2 runs (12 atoms, 5 steps): 14 s (200 k-points) and 20 s (450 k-points) on 16 vCPUs (AMD EPYC).", "r²SCAN single point with band energies (12 atoms, 224 k-points, bands at 214 k-points): 18 s on 16 vCPUs (AMD EPYC).", "r²SCAN single point with density of states (12 atoms, 120 k-points, 960-point k-mesh for the density of states): 12 s on 16 vCPUs (AMD EPYC).", "r²SCAN+SOC single point with density of states (12 atoms, 120 k-points, 960-point k-mesh for the density of states): 41 s on 16 vCPUs (AMD EPYC).", "Together these used 67 vCPU-minutes."]}}